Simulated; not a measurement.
{"formula": "RbGe3As3", "space_group": "Pnma", "property": "point defect", "of": {"defect": "Se on As's site", "site": ["As", "4c", 0.1156, 0.25, 0.4164]}, "method": {"name": "HSE06 supercell at one k-point, with the atoms held where r²SCAN+rVV10 left them after a search in PBEsol, and corrected for its size", "program": "VASP 6.6.1, with our DFT code for the band gap and the permittivities, and pydefect 0.10.1 for the correction"}, "notes": ["Charges from +1 to −1 were calculated, in a supercell of 84 atoms whose images lie 10.0 Å apart. There, at one mean-value k-point, away from Γ, VASP relaxed 13 defect structures with PBEsol, and then, with r²SCAN+rVV10, the best at each charge that the defect held. A relaxation stops, often at its first step in the second functional, once it is predicted to gain under 4 meV more in the first or 8 meV in the second, and that gain is counted. One that runs out of steps may have up to 50 meV left. The size correction (after Kumagai and Oba) uses a static permittivity of 9.3 to 14.5 by axis. Of three sites it is on the one that is lowest at a charge of +1, by 0.38 and 0.44 eV in PBEsol. Its other charges were started only there, and on another site its levels may differ.", "Only the nearest neighbours are listed, so longer bonds may be left out."], "caution": "The crystal's structure or ground state is in some doubt; see the notes after the results.", "values": {"host_band_gap_eV": 1.22, "stable_charges": [1, -1], "transition_levels": [{"charges": "+1/-1", "above_valence_band_eV": 0.89, "below_conduction_band_eV": 0.33}]}, "structure": {"cell": {"a": 9.999, "b": 3.823, "c": 19.118}, "sites": [["Rb", "4c", 0.2265, 0.25, 0.0424], ["Ge", "4c", 0.0181, 0.25, 0.6336], ["Ge", "4c", 0.311, 0.25, 0.342], ["Ge", "4c", 0.4117, 0.25, 0.7446], ["As", "4c", 0.0409, 0.25, 0.8663], ["As", "4c", 0.1156, 0.25, 0.4164], ["As", "4c", 0.2406, 0.25, 0.2209]], "relaxed_in": "r²SCAN+rVV10", "starting_structure": "a calculated one from the Materials Project"}, "ground_state": {"method": "r²SCAN+rVV10", "program": "our DFT code", "energy_above_hull_meV_per_atom": 0, "magnetic_order": "none"}, "notes_on_the_results": {"notes": ["VASP then ran HSE06 on three of the defect's structures and on the perfect cell, with the atoms held. Those are the states that were stable in r²SCAN or might become so, and the hybrid hasn't tested any other charge. The valence-band top is the perfect cell's highest level, moved by r²SCAN's step from its k-point to the true top, and the gap of 1.2 eV is HSE06's by our DFT code.", "As the Fermi level rises through the gap, the defect's charge goes from +1 to −1. (+1/−1) lies 0.89 eV above the valence-band top and 0.33 eV below the conduction-band bottom. It takes more than one electron at once (negative U), and there the charge 0 lies 0.16 eV higher.", "Counting from the valence-band top, the study from r²SCAN+rVV10's energies, in the same gap, has (+1/−1) at 0.77 eV.", "At a charge of +1, it has 3 Ge at 2.44 to 2.63 Å, where As had 3 Ge at 2.42 to 2.52 Å. At a charge of −1, it has 2 Ge at 2.51 Å, where As had 3 Ge at 2.42 to 2.52 Å (of which 1 Ge is now 3.07 Å away), and lies 0.8 Å off the site.", "The remaining notes are on the crystal's structure and ground state.", "At its size, the gap in r²SCAN+rVV10 is typically 20 to 40% too narrow, by our tests, and can be under half the real one."], "on_the_method": {"known_error": "Twenty donors' levels were 0.13 eV from measured ones on average, but the eight deeper than 0.1 eV were 0.3 off and the worst 1.2."}}, "run_times": {"this_property": ["Our DFT code, r²SCAN single point (28 atoms, 12 k-points): 31 s on 4 vCPUs (Intel Xeon Platinum 8488C).", "Our DFT code, r²SCAN single point (28 atoms, 72 k-points): 12 s on 16 vCPUs (AMD EPYC).", "Our DFT code, r²SCAN single point with band energies, 2 runs (28 atoms): 16 s (32 k-points, bands at 4 k-points) and 25 s (12 k-points, bands at 46 k-points) on 16 vCPUs (AMD EPYC).", "Our DFT code, r²SCAN single point with band energies, 2 runs (28 atoms, 12 k-points): 27 s (bands at 15 k-points) and 34 s (bands at 7 k-points) on 4 vCPUs (Intel Xeon 6975P-C).", "Our DFT code, HSE06 single point with band energies (28 atoms, 18 k-points, bands at 4 k-points): 6.1 min on 32 vCPUs (AMD EPYC).", "Our DFT code, r²SCAN DFPT Γ-point phonons, permittivity and Born charges with their ground state (28 atoms, 32 k-points, 216-point k-mesh for the density and further k-points of its own for the field's response): 5.0 min on 32 vCPUs (AMD EPYC).", "pydefect, finite-size charge corrections, 14 runs: 2 to 3 s each on 4 vCPUs, summing to 38 s.", "Its runs, timed or not, include those on the perfect crystal, and the semilocal search for the defect's structures."]}}